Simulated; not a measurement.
{"formula": "AgBS2", "space_group": "I-42d", "property": "refractive index and optical absorption", "method": {"name": "r²SCAN by independent particles, moved to HSE06's gap, without excitons, local fields, phonons or spin–orbit coupling", "program": "dft", "known_error": "In our tests on 54 crystals with direct gaps over 1.2 eV, it missed the refractive index measured below the gap by 3% on average, while Abbe numbers were about a quarter too high, and absorption near the edge was often only half the measured."}, "notes": ["The onsets share the error of HSE06's gap. In our tests on 80 compounds of Cu or Ag, HSE06 missed the measured gap by 0.35 eV on average, and was usually too narrow.", "The remaining notes are on the crystal's structure and ground state.", "r²SCAN puts Cu's and Ag's filled d levels too high, so such a compound's gap is typically 0.6 to 1.1 eV too narrow, and can close."], "values": {"refractive_index_at_long_wavelengths": 2.6, "electronic_permittivity": 6.74, "refractive_index_at_589_nm": 2.73, "refractive_index_at_589_nm_by_polarisation": {"across c": 2.76, "along c": 2.65}, "birefringence_at_long_wavelengths": 0.097, "birefringence_at_589_nm": 0.106, "abbe_number": 17, "onset_of_direct_absorption_at_1_per_μm_eV": 3.59, "onset_above_band_gap_eV": 0.58, "onset_of_direct_absorption_at_10_per_μm_eV": 3.94, "direct_absorption_at_589_nm_per_μm": 0, "efficiency_of_an_ideal_solar_cell_0.5_μm_thick_by_direct_absorption_percent": 0.8}, "structure": {"cell": {"a": 5.499, "c": 8.539}, "sites": [["Ag", "4a", 0, 0, 0], ["B", "4b", 0, 0, 0.5], ["S", "8d", 0.3397, 0.25, 0.125]], "relaxed_in": "r²SCAN", "starting_structure": "a calculated one from the Alexandria database"}, "ground_state": {"method": "r²SCAN", "program": "dft", "energy_above_hull_meV_per_atom": 44, "magnetic_order": "none"}, "notes_on_the_results": {"notes": ["Every transition is moved up by 0.62 eV, which makes the least direct gap 3.14 eV, as in HSE06. The band gap in HSE06 is 3.01 eV, and without phonons nothing is absorbed between the two.", "The transition across r²SCAN's least direct gap, at Γ, is forbidden or nearly so: its Kane energy 2|p|²/m is under 0.01 eV. The first transition at that point whose mean Kane energy is 1 eV or more lies 0.82 eV higher.", "Direct absorption that is under 1 per μm, but can still matter in a thick piece, begins at the least direct gap of 3.14 eV.", "The polarisations' onsets lie close together: their spread, from where one reaches 1 per μm to where all do, is 0.02 eV.", "Up to 10 eV, the mean ε₂, smoothed, has peaks of 11 at 5.2 eV, 11 at 6.2 eV and 8.9 at 8.2 eV.", "Sunlight (AM1.5G) offers 1.8 mA/cm² above the band gap of 3.01 eV, of which a film 500 nm thick on a mirror, with no reflection at its front, absorbs 0.3 by direct transitions. With only the radiative loss of a perfect absorber with that gap, a film's efficiency would be 0.8%.", "The remaining notes are on the crystal's structure and ground state.", "The crystal lies 44 meV per atom above another structure of this formula, one built by analogy with a form of NaBS₂, in space group R3c."]}, "run_times": {"this_property": ["HSE06 single point with band energies (8 atoms, 75 k-points, bands at 3 k-points): 12 s on 16 vCPUs (AMD EPYC).", "r²SCAN single point with independent-particle optics, 2 runs (8 atoms, 5×5×5 k-mesh): 8 s (1 k-point for the optics, 14 empty bands) and 70 s (28 empty bands) on 4 vCPUs (AMD EPYC).", "Together these used 8.4 vCPU-minutes."]}}